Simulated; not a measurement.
{"formula": "CsY(SeO3)Cl2", "space_group": "P2_1/c", "property": "orbital make-up of the electronic states", "method": {"name": "r²SCAN+rVV10, with Löwdin's projections of the states", "program": "our DFT code", "known_error": "In our tests on 61 crystals, our DFT code and VASP agreed within 0.05 eV on a centre and 1 point on a share nine times in ten, but another choice of orbitals often changes a share by 10 to 60% of itself, and typically moves a centre by 0.1 eV, or by 0.3 for an early metal's d and 0.7 for a metal's p."}, "notes": ["Our DFT code projects the states on free atoms' orbitals, made orthogonal by Löwdin's method, and our own script averages over energy, so counts and shares are approximate.", "A shell's centre is the mean energy of the middle 80% of its filled states, over all its element's atoms, and its marks are the means around their 10% and 90% points. Its count includes its share of the bonds, so a formally empty shell has one too.", "What a shell has below the lowest energy that is counted, as in the 2s bands of N, O and F, is left out, so its count can be short.", "Energies are from the valence-band top, and states are counted down to −12 eV, or −17 for Cs 5p. A shell may have gaps between its marks, so its centre is a mean and needn't be a level. Weight in a distant band can pull a mark far out, and the centre too.", "The shares of the highest filled and the lowest empty state are means over any states that are degenerate with them. Those within 0.3 eV can differ, since a flatter band nearby can outweigh that state.", "The rest of the states lies in shells that aren't named, such as most elements' outer s, or in no orbital, as between the atoms. Most metals' empty p shells aren't projected on, so their neighbours' counts and shares take in part of that weight.", "The empty d shell of Cs isn't projected on, so the other atoms' shares take in part of that weight.", "The d shell of Y is wide enough to take in part of the neighbours' states, so its weight in the filled states can be too high.", "These states are calculated without spin–orbit coupling, which would split Cs 5p and Se 4p.", "The remaining notes are on the crystal's structure and ground state.", "The gap in r²SCAN+rVV10 is typically 20 to 30% too narrow, by our tests."], "values": {"filled_shells": {"Cs 5p": {"electrons_per_atom": 6.0, "centre_eV": -5.68, "lower_mark_eV": -5.8, "upper_mark_eV": -5.3}, "Y 4d": {"electrons_per_atom": 1.2, "centre_eV": -2.28, "lower_mark_eV": -5.7, "upper_mark_eV": -0.6}, "Se 4p": {"electrons_per_atom": 2.1, "centre_eV": -4.53, "lower_mark_eV": -5.9, "upper_mark_eV": -0.9}, "Cl 3p": {"electrons_per_atom": 5.6, "centre_eV": -0.58, "lower_mark_eV": -1.5, "upper_mark_eV": -0.1}, "O 2p": {"electrons_per_atom": 4.9, "centre_eV": -2.38, "lower_mark_eV": -5.6, "upper_mark_eV": -0.5}}, "shares_within_0.3_eV_of_the_valence_band_top_percent": {"Cl 3p": 75, "O 2p": 17, "Se 4p": 3, "Y 4d": 1, "the rest": 4}, "shares_within_0.3_eV_of_the_conduction_band_bottom_percent": {"Se 4p": 50, "O 2p": 21, "Y 4d": 9, "the rest": 20}, "shares_of_the_highest_filled_state_percent": {"Cl 3p": 70, "O 2p": 21, "Se 4p": 4, "Y 4d": 1, "the rest": 5}, "shares_of_the_lowest_empty_state_percent": {"Se 4p": 54, "O 2p": 22, "Y 4d": 5, "Cl 3p": 1, "the rest": 19}}, "structure": {"cell": {"a": 6.623, "b": 6.933, "c": 17.593, "beta": 102.51}, "sites": [["Cs", "4e", 0.246, 0.2102, 0.0579], ["Y", "4e", 0.1388, 0.67, 0.2576], ["Se", "4e", 0.3611, 0.1785, 0.2948], ["Cl", "4e", 0.1262, 0.6907, 0.1071], ["Cl", "4e", 0.2342, 0.6383, 0.4108], ["O", "4e", 0.178, 0.1555, 0.7524], ["O", "4e", 0.1863, 0.5057, 0.7697], ["O", "4e", 0.4907, 0.6606, 0.2706]], "relaxed_in": "r²SCAN+rVV10", "starting_structure": "a calculated one from the Materials Project"}, "ground_state": {"method": "r²SCAN+rVV10", "program": "our DFT code", "energy_above_hull_meV_per_atom": 3, "magnetic_order": "none"}, "notes_on_the_results": {"notes": ["The highest energy at which Cs 5p holds most of the states is −5.57 eV, with no empty range between that and the next filled states."]}, "run_times": {"this_property": ["Our DFT code, r²SCAN+rVV10 single point with density of states (32 atoms, 48 k-points, 288-point k-mesh for the density of states): 2.0 min on 16 vCPUs (AMD EPYC)."]}}